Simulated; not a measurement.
{"series": "Ions by the loss of X from Si(NH2)2X, in the gas", "what_changes": "the ligand X", "about": "These values are gathered from the members' own records, and the series may have further members that aren't given here. A pair of members is compared in the methods that have both. The methods disagree on it if two put it in opposite orders, each by more than any stated margin, and it's otherwise too close to tell if one is within that margin. Signs are counted likewise. A percentage is null where the mean size is within the margin. Agreement between methods doesn't show that they're right.", "quantities": [{"quantity": "the threshold at 0 K of dissociative attachment, with the electron on what is lost, in eV", "methods_and_checks": ["A threshold is the least energy that an electron has to bring for the parts at rest, with no barrier or resonance calculated, and a negative one means that the step gives out energy. Single points in PySCF, in a triple-zeta basis with diffuse functions (quadruple zeta for CCSD(T)), on ωB97X-D3(BJ) structures, with a shared spin–orbit shift and, unless the value is vertical, zero-point energy. A member may never have been made. Each ion has the lowest form that any start reached. Other isomers weren't searched for, and may lie lower. Thresholds of attachment aren't checked against measurements."], "members": [{"member": "e⁻ + SiH(NH2)2 → Si(NH2)2 + H⁻ (X = H)", "ωB97M-V": 0.8, "PBE0-D3(BJ)": 1.19, "r²SCAN-D4": 1.22, "B2GP-PLYP-D3(BJ)": 1.18, "CCSD(T)": 0.96}, {"member": "e⁻ + SiMe(NH2)2 → Si(NH2)2 + CH3⁻ (X = Me)", "ωB97M-V": 1.47, "PBE0-D3(BJ)": 1.84, "r²SCAN-D4": 1.84, "B2GP-PLYP-D3(BJ)": 1.67, "CCSD(T)": 1.54}, {"member": "e⁻ + SiF(NH2)2 → Si(NH2)2 + F⁻ (X = F)", "ωB97M-V": 1.06, "PBE0-D3(BJ)": 1.34, "r²SCAN-D4": 1.5, "B2GP-PLYP-D3(BJ)": 1.2, "CCSD(T)": 1.19}, {"member": "e⁻ + SiCl(NH2)2 → Si(NH2)2 + Cl⁻ (X = Cl)", "ωB97M-V": -0.95, "PBE0-D3(BJ)": -0.61, "r²SCAN-D4": -0.53, "B2GP-PLYP-D3(BJ)": -0.76, "CCSD(T)": -0.83}, {"member": "e⁻ + Si(NH2)3 → Si(NH2)2 + NH2⁻ (X = NH2, amido)", "ωB97M-V": 1.6, "PBE0-D3(BJ)": 1.94, "r²SCAN-D4": 1.97, "B2GP-PLYP-D3(BJ)": 1.76, "CCSD(T)": 1.64}], "agreement": {"margin": 0.05, "all methods": {"on_each_member's_sign": {"agree": 5, "disagree": 0}, "on_each_pair's_order": {"agree": 9, "disagree": 0, "too_close_to_tell": 1}}, "PBE0-D3(BJ) against ωB97M-V": {"on_each_member's_sign": {"agree": 5, "disagree": 0}, "on_each_pair's_order": {"agree": 10, "disagree": 0}, "mean_difference": 0.344, "mean_absolute_difference_as_percent_of_the_mean_size": 29.3, "mean_absolute_difference_in_changes_between_members_as_percent_of_their_mean_size": 4.3}, "r²SCAN-D4 against ωB97M-V": {"on_each_member's_sign": {"agree": 5, "disagree": 0}, "on_each_pair's_order": {"agree": 10, "disagree": 0}, "mean_difference": 0.404, "mean_absolute_difference_as_percent_of_the_mean_size": 34.4, "mean_absolute_difference_in_changes_between_members_as_percent_of_their_mean_size": 3.3}, "B2GP-PLYP-D3(BJ) against ωB97M-V": {"on_each_member's_sign": {"agree": 5, "disagree": 0}, "on_each_pair's_order": {"agree": 9, "disagree": 0, "too_close_to_tell": 1}, "mean_difference": 0.214, "mean_absolute_difference_as_percent_of_the_mean_size": 18.2, "mean_absolute_difference_in_changes_between_members_as_percent_of_their_mean_size": 9.0}, "CCSD(T) against ωB97M-V": {"on_each_member's_sign": {"agree": 5, "disagree": 0}, "on_each_pair's_order": {"agree": 10, "disagree": 0}, "mean_difference": 0.104, "mean_absolute_difference_as_percent_of_the_mean_size": 8.8, "mean_absolute_difference_in_changes_between_members_as_percent_of_their_mean_size": 5.2}}}, {"quantity": "the threshold at 0 K of dissociative ionisation, in eV", "methods_and_checks": ["A threshold is the least energy that an electron has to bring for the parts at rest, with no barrier or resonance calculated, and a negative one means that the step gives out energy. Single points in PySCF, in a triple-zeta basis with diffuse functions (quadruple zeta for CCSD(T)), on ωB97X-D3(BJ) structures, with a shared spin–orbit shift and, unless the value is vertical, zero-point energy. A member may never have been made. Each ion has the lowest form that any start reached. Other isomers weren't searched for, and may lie lower. The check that follows covers only the members that are marked as within it. On 16 measured thresholds of dissociative ionisation (of halomethanes, three hydrides and three carbonyls), ωB97M-V is off by a mean of 0.25 eV (2.1%), which passes the limit of 3% that was set beforehand, as do its trends."], "members": [{"member": "e⁻ + SiH(NH2)2 → Si(NH2)2⁺ + H + 2 e⁻ (X = H)", "ωB97M-V": 9.85, "PBE0-D3(BJ)": 9.86, "r²SCAN-D4": 9.87, "B2GP-PLYP-D3(BJ)": 9.83, "CCSD(T)": 9.96}, {"member": "e⁻ + SiMe(NH2)2 → Si(NH2)2⁺ + CH3 + 2 e⁻ (X = Me)", "ωB97M-V": 9.8, "PBE0-D3(BJ)": 9.85, "r²SCAN-D4": 9.68, "B2GP-PLYP-D3(BJ)": 9.75, "CCSD(T)": 9.87}, {"member": "e⁻ + SiF(NH2)2 → Si(NH2)2⁺ + F + 2 e⁻ (X = F)", "ωB97M-V": 12.67, "PBE0-D3(BJ)": 12.64, "r²SCAN-D4": 12.75, "B2GP-PLYP-D3(BJ)": 12.69, "CCSD(T)": 12.81}, {"member": "e⁻ + SiCl(NH2)2 → Si(NH2)2⁺ + Cl + 2 e⁻ (X = Cl)", "ωB97M-V": 10.92, "PBE0-D3(BJ)": 11.0, "r²SCAN-D4": 11.01, "B2GP-PLYP-D3(BJ)": 10.88, "CCSD(T)": 10.96}, {"member": "e⁻ + Si(NH2)3 → Si(NH2)2⁺ + NH2 + 2 e⁻ (X = NH2, amido)", "ωB97M-V": 10.55, "PBE0-D3(BJ)": 10.56, "r²SCAN-D4": 10.48, "B2GP-PLYP-D3(BJ)": 10.54, "CCSD(T)": 10.63}], "agreement": {"margin": 0.05, "all methods": {"on_each_member's_sign": {"agree": 5, "disagree": 0}, "on_each_pair's_order": {"agree": 9, "disagree": 0, "too_close_to_tell": 1}}, "PBE0-D3(BJ) against ωB97M-V": {"on_each_member's_sign": {"agree": 5, "disagree": 0}, "on_each_pair's_order": {"agree": 9, "disagree": 0, "too_close_to_tell": 1}, "mean_difference": 0.024, "mean_absolute_difference_as_percent_of_the_mean_size": 0.3, "mean_absolute_difference_in_changes_between_members_as_percent_of_their_mean_size": 3.8}, "r²SCAN-D4 against ωB97M-V": {"on_each_member's_sign": {"agree": 5, "disagree": 0}, "on_each_pair's_order": {"agree": 9, "disagree": 0, "too_close_to_tell": 1}, "mean_difference": 0.0, "mean_absolute_difference_as_percent_of_the_mean_size": 0.7, "mean_absolute_difference_in_changes_between_members_as_percent_of_their_mean_size": 8.4}, "B2GP-PLYP-D3(BJ) against ωB97M-V": {"on_each_member's_sign": {"agree": 5, "disagree": 0}, "on_each_pair's_order": {"agree": 9, "disagree": 0, "too_close_to_tell": 1}, "mean_difference": -0.02, "mean_absolute_difference_as_percent_of_the_mean_size": 0.3, "mean_absolute_difference_in_changes_between_members_as_percent_of_their_mean_size": 2.5}, "CCSD(T) against ωB97M-V": {"on_each_member's_sign": {"agree": 5, "disagree": 0}, "on_each_pair's_order": {"agree": 9, "disagree": 0, "too_close_to_tell": 1}, "mean_difference": 0.088, "mean_absolute_difference_as_percent_of_the_mean_size": 0.8, "mean_absolute_difference_in_changes_between_members_as_percent_of_their_mean_size": 3.5}}}]}